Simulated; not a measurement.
{"formula": "Rh3Bi", "space_group": "Pm-3m", "property": "plasma frequency and Fermi velocity", "method": {"name": "r²SCAN", "program": "The DFT code and BoltzTraP2 26.3.1", "known_error": "In our tests on 28 metals, its plasma frequencies missed the measured ones by 13% in the median and were mostly too high, most of all in the magnets Fe and FeSn, at 1.7 and 2.6 times the measured."}, "notes": ["BoltzTraP2 interpolated the bands from 140 irreducible k-points. The sums over the Fermi surface are at 300 K, without spin–orbit coupling. The plasma frequency is Drude's, unscreened. All electrons are taken to have one mean free path λ, which isn't calculated. Correlations that make electrons heavier are left out."], "values": {"plasma_frequency_eV": 3.34, "rms_fermi_velocity_1e5_m_per_s": 4.14, "resistivity_times_mean_free_path_1e-16_ohm_m2": 18.6}, "structure": {"cell": {"a": 4.001}, "sites": [["Rh", "3c", 0, 0.5, 0.5], ["Bi", "1a", 0, 0, 0]], "relaxed_in": "r²SCAN", "starting_structure": "a calculated one from the Alexandria database"}, "ground_state": {"method": "r²SCAN", "program": "dft", "energy_above_hull_meV_per_atom": 89, "magnetic_order": "none"}, "notes_on_the_results": {"notes": ["On their own k-mesh, these sums have 0.40 states per eV and atom at the Fermi level."]}, "run_times": {"this_property": ["r²SCAN single point with band energies, 3 runs (4 atoms, 686 k-points): from 4 s (bands at 55 k-points) to 11 s (bands at 320 k-points) on 4 vCPUs (AMD EPYC), summing to 21 s.", "BoltzTraP2, band interpolation and Boltzmann transport, 2 runs (4 atoms, 6 bands): 4 s (55 irreducible k-points) and 4 s (140 irreducible k-points) on 4 vCPUs (Intel Xeon).", "Together these used 1.9 vCPU-minutes."]}}